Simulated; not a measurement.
{"formula": "FeCo4Ga", "space_group": "C2/m", "property": "magnetocrystalline anisotropy and orbital moments", "method": {"name": "r²SCAN with spin–orbit coupling, in the projected form, by second variation, summed by tetrahedra, without the spins' canting", "program": "dft", "known_error": "On 20 ferromagnetic metals in our tests, given their measured structures and orders, it had the measured easy direction for 16 and the anisotropy constant within a factor of two for 10, but another order can reverse its sign. r²SCAN has no unique form for spins that can tilt. On 60 random magnets with small cells, in the DFT code but with smearing, older PAW data and coarser k-meshes, the spin–orbit part in its multicollinear form, which we trust less, differed from the projected form's by a median of 21%, and had the other sign for 6."}, "notes": ["Spin–orbit coupling is added to the collinear state by second variation. In r²SCAN the spin moments within atomic spheres are Fe 3.01, Co1 1.90, Co2 1.83, Ga −0.06 μB. The magnetic atoms are taken to be those of Fe, Co1 and Co2.", "The anisotropy field is 2K/M, the magnetic hardness is √(K/μ₀M²), and the bound on the energy product is for a coercivity as large as that field.", "The anisotropy is for 0 K, and includes the dipolar energy. We haven't tested the orbital moments against measurements.", "An element's sites are numbered as they come in the structure.", "The remaining notes are on the crystal's structure and ground state.", "r²SCAN puts the magnetic metals Cr, Fe and Co too low in energy beside many of their compounds, so one that has been made can seem unstable, most of all where that element is among its competing phases.", "r²SCAN can give a metal moments that are too large, or that the real one lacks, and can choose the wrong order."], "values": {"anisotropy_constant_MJ_per_m3": 1.04, "anisotropy_energy_meV_per_magnetic_atom": 0.089, "easy_axis": "[−0.04 0 1]", "hard_axis": "[1 0 0.58]", "direction_is_clear_of_the_k_point_error": true, "anisotropy_field_T": 1.6, "magnetic_hardness_parameter": 0.69, "bound_on_the_energy_product_kJ_per_m3": 552, "spin_magnetisation_T": 1.67, "orbital_moments_μB": {"spins along [−0.04 0 1]": {"Fe": 0.053, "Co1": 0.073, "Co2": 0.069}, "spins along b": {"Fe": 0.048, "Co1": 0.067, "Co2": 0.064}}}, "structure": {"cell": {"a": 8.962, "b": 2.889, "c": 5.592, "beta": 107.95}, "sites": [["Fe", "2a", 0, 0, 0], ["Co", "4i", 0.3296, 0, 0.1577], ["Co", "4i", 0.3293, 0, 0.6694], ["Ga", "2c", 0, 0, 0.5]], "relaxed_in": "r²SCAN", "starting_structure": "a calculated one from the Alexandria database"}, "ground_state": {"method": "r²SCAN", "program": "dft", "energy_above_hull_meV_per_atom": 55, "magnetic_order": "ferromagnetic"}, "notes_on_the_results": {"notes": ["The easiest direction is [−0.04 0 1]. Spins along b cost 0.089 meV per magnetic atom more, and along [1 0 0.58], the hardest, 0.093. The barrier between the first two is K = 1.04 MJ/m³, to within about 0.05 from the k-points and how they are summed.", "In meV per magnetic atom, the energy along b less that along [−0.04 0 1] is made of +0.094 from spin–orbit coupling in second variation with smearing, +0.009 from removing the smearing and −0.013 from the dipolar fields between the atoms (without a sample's shape). Half the change in each element's spin–orbit energy is Fe +0.025, Co +0.064, Ga +0.004. That splits what two elements cause together equally between them, and would add up to the first part if second order were exact.", "Orbital moments are means over a site's atoms, projected on orthogonalised (Löwdin) atomic orbitals, in second variation, and positive where parallel to the atom's spin.", "The dipolar part is summed over the spin density of the run without spin–orbit coupling. It leaves out each atom's field on itself, taking an atom to be all the points that lie nearest to it. With touching spheres as the atoms, it would be −0.012 meV per magnetic atom, in place of −0.013.", "In its projected form, r²SCAN sees the spin density only along the direction that is being tested, so a tilt of the spins away from that direction has no exchange field. Symmetry lets the spins cant when they lie along some of these directions. The projected form leaves out the energy of that canting, which can exceed the whole anisotropy, and reverse its sign.", "The finest k-mesh has 5,400 points. The directions' energies are summed on it by tetrahedra, which have no smearing but converge more slowly with the k-mesh. The density, the spin and orbital moments and the elements' shares have a Gaussian smearing of 0.1 eV. The PAW data and the cutoff, of 561 eV, are the defaults of the DFT code."]}, "run_times": {"this_property": ["r²SCAN single point (6 atoms, 675 k-points, spin-polarised): 43 s on 4 vCPUs (Intel Xeon).", "NumPy and SciPy, dipolar sum over the spin density: 4 s on 4 vCPUs (Intel Xeon).", "r²SCAN single point with force-theorem magnetic anisotropy, continued from the converged state (6 atoms, 675 k-points, 5,400-point k-mesh for the non-self-consistent bands, spin-polarised): 6.8 min on 4 vCPUs (Intel Xeon).", "Together these used 30 vCPU-minutes."]}}